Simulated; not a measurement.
{"step": "CH2C(C)CC(CH)CH2* → CH2C(C)CC(CH)CH* + H*", "face": "Ru(10-15)", "about": "Part of a network of reactions for the thermal atomic layer deposition of Ru on itself. The slab was cut from the crystal at rev-vdW-DF2's lattice (a = 2.711, c = 4.276 Å), and is 7.2 Å thick, with its lowest 50% of atoms held. It has narrow (0001) terraces, between steps of both close-packed sorts. In rev-vdW-DF2's tests of this slab with Cl, CO and an adatom, a finer k-mesh than the energies' moved an energy of adsorption by up to 0.01 eV (0.6%), a wider cell (where the site was the same) by 0.01 eV (0.6%), and more held layers by 0.13 eV (7.0%), where the percentages are of those energies' mean size.", "method": "Plane-wave PAW DFT in our DFT code. rev-vdW-DF2 made the structures and vibrations, from starts that learned potentials proposed, and r²SCAN+rVV10, optB88-vdW and RPBE are single points on those structures. optB88-vdW is close kin to rev-vdW-DF2, so their agreement shows little, and RPBE has no dispersion, so it binds large fragments too weakly. A star marks what is adsorbed. Each fragment is alone in its cell on a clean face, where a film that grows is crowded and rough. Energies are electronic, with no zero-point energy unless they say so. The slab is Ru80, with its lowest 40 atoms held, in a cell of 1.35 nm² by 22.5 Å, with a dipole correction. Its k-mesh is 2×2 shifted for structures and 3×3 for energies, which are extrapolated from a Gaussian smearing of 0.2 eV. Each energy had a search for lower electronic states. rev-vdW-DF2's also tested for a magnet, and the other methods have spin only where it found one. Wavenumbers are with the slab held still, so by the reduced mass the stretch of a bond to one of its atoms is too low, by up to about half where that atom is much the lighter. Reactants and products are each at their lowest found, and apart, from runs that aren't among those timed here. Atoms count as bonded within 1.22 times the sum of their covalent radii plus 0.1 Å, and hollows of different stacking aren't told apart.", "search": "The learned potential PET-MAD began 18 scans and 40 guesses with the bonds half made, and refined the lowest, which it also tried at 24 other places. Another learned potential climbed from 32 copies of the lowest tops. DFT tried 2 of the lowest paths, and a lower one may exist. Moves between sites and conformers are taken to be faster than the step. One calculator jumped between all these structures, which is the likely cause of any warning on its trajectory's energy.", "known_errors": ["Against 15 barriers of small molecules on Ru, Rh, Ir and NiAl, derived from measurements (three are those of functionals that match molecular beams, one of them RPBE), the mean absolute error was 0.41 eV (46% of the mean size) in rev-vdW-DF2, 0.50 (55%) in r²SCAN+rVV10, 0.35 (39%) in optB88-vdW and 0.16 (18%) in RPBE. On average rev-vdW-DF2 put the 7 from the gas 0.56 eV (77%) too low, the 5 splittings on the surface 0.29 eV (31%) too low and the 3 recombinations 0.28 eV (22%) too high. In rev-vdW-DF2, 29 differences between them of over 0.2 eV (0.87 on average) were 58% off, and 86% had the right sign. So rev-vdW-DF2 missed our pass mark (0.2 eV and 25%, with differences under 50% off and 85% right in sign). RPBE met it. Trends between faces are barely tested. No measured case had a halogen, a precursor or a large ligand, or was on Mo or a silicide.", "A random 162 steps were searched again on PET-MAD alone, about three times as hard and from another seed. In rev-vdW-DF2 its top was over 0.1 eV lower (about 14% of a typical barrier) in 24, and that much higher in 11. Only 10 of the lower ones were converged saddles that lead to the products, and those were at most 0.5 eV lower.", "As a test of the program alone, VASP made r²SCAN+rVV10 single points on the same structures for 1099 steps of smaller fragments without spin. Its barriers differed from our DFT code's by a mean 0.004 eV (0.6% of their mean size), and by at most 0.03."], "outcome": "The top is a saddle that was converged on DFT's forces, with a negative curvature along its mode. DFT relaxations from its two sides gave the structures before and after it. Those could stop at 0.05 eV/Å, so either may be a shelf and no true minimum.", "top_above_the_reactants_eV": {"rev-vdW-DF2": 1.01, "r²SCAN+rVV10": 1.11, "optB88-vdW": 1.14, "RPBE": 1.1, "range": "0.13 eV, 12% of their mean size (0.13 eV without RPBE)"}, "reaction_energy_eV": {"rev-vdW-DF2": 0.44, "r²SCAN+rVV10": 0.49, "optB88-vdW": 0.53, "RPBE": 0.5, "range": "0.09 eV, 18% of their mean size (0.09 eV without RPBE)", "signs": "agree"}, "rates": {"about": "By transition-state theory, at kT/h over the highest in free energy of the top and the two sides, with no tunnelling, diffusion or count of equivalent paths. Where two fragments meet, a constant is per site, and is to be multiplied by both coverages. The adsorbate's atoms vibrate harmonically on a rigid slab, with imaginary modes and those under 50 cm⁻¹ raised to that, which understates the entropy of what is loosely bound.", "°C": [200, 300, 400], "forward": {"rev-vdW-DF2_zero_point_change_to_the_top_eV": -0.2, "rev-vdW-DF2_prefactor_over_the_top_at_300_°C_per_s": "6.0e+12", "log10_rate_constant_per_s": {"rev-vdW-DF2": [4.1, 5.6, 6.8], "r²SCAN+rVV10": [3.0, 4.7, 6.0], "optB88-vdW": [2.6, 4.5, 5.8], "RPBE": [3.1, 4.8, 6.1], "range": [1.5, 1.1, 1.0], "range_without_RPBE": [1.5, 1.1, 1.0]}}, "backward": {"rev-vdW-DF2_zero_point_change_to_the_top_eV": -0.01, "rev-vdW-DF2_prefactor_over_the_top_at_300_°C_per_s": "6.3e+12", "log10_rate_constant_per_s": {"rev-vdW-DF2": [6.8, 7.8, 8.6], "r²SCAN+rVV10": [6.2, 7.4, 8.2], "optB88-vdW": [6.3, 7.5, 8.3], "RPBE": [6.4, 7.5, 8.3], "range": [0.6, 0.4, 0.4], "range_without_RPBE": [0.6, 0.4, 0.4]}}}, "in_rev-vdW-DF2": {"apart": {"CH2C(C)CC(CH)CH2*": "C to 3 Ru; C to 1 Ru (×2); C to 2 Ru (×2)", "CH2C(C)CC(CH)CH*": "C to 3 Ru; C to 2 Ru (×4); C to 1 Ru (×2)", "H*": "H to 2 Ru"}, "along_the_path": {"before": {"eV_against_the_top_on_the_structures_mesh": -0.36, "parting_C10–H11_Å": 1.16, "bonded": "C to 3 Ru; C to 2 Ru (×4); C to 1 Ru (×2); H to 1 Ru"}, "top": {"eV_against_the_top_on_the_structures_mesh": 0.0, "parting_C10–H11_Å": 1.57, "bonded": "C to 3 Ru; C to 2 Ru (×4); C to 1 Ru (×2); H to 1 Ru"}, "after": {"eV_against_the_top_on_the_structures_mesh": -0.5, "parting_C10–H11_Å": 3.15, "bonded": "C to 3 Ru; C to 2 Ru (×4); C to 1 Ru (×2); H to 3 Ru"}}, "at_the_top": {"bonds_to_the_slab_Å": {"C1–Ru(s)": [1.98, 2.09, 2.09], "C2–Ru(s)": [2.46, 2.5], "C3–Ru(s)": [2.13], "C6–Ru(s)": [2.04, 2.21], "C7–Ru(s)": [2.27], "C8–Ru(s)": [2.04, 2.17], "C10–Ru(s)": [2.18, 2.22], "H11–Ru(s)": [1.75]}, "own_bonds_Å": {"C1–C2": 1.44, "C2–C3": 1.45, "C2–C6": 1.5, "C6–C7": 1.44, "C7–C8": 1.48, "C7–C10": 1.51}, "bader_charge_e": -1.6, "bader_charges_e": {"C1": -0.49, "C2": -0.05, "C3": -0.17, "C6": -0.28, "C7": -0.07, "C8": -0.34, "C10": -0.29}, "work_function_eV": {"clean": 4.87, "with_it": 4.61}, "d_band_centre_of_the_bonded_atoms_when_clean_eV": -1.46, "largest_move_of_a_slab_atom_Å": 0.24, "wavenumbers_cm-1": "894i 165 237 269 289 355 376 397 421 465 469 509 545 571 595 620 641 651 659 806 844 888 912 965 1023 1049 1106 1161 1235 1260 1385 1545 2952 2971 2972 3051", "structure_Å": "C1 0.00 0.00 0.31; C2 1.28 -0.35 0.86; C3 2.13 0.56 1.62; H4 2.76 0.11 2.39; H5 1.65 1.50 1.92; C6 1.79 -1.74 0.61; C7 1.03 -2.95 0.72; C8 -0.44 -2.84 0.89; H9 -0.87 -2.93 1.90; C10 1.73 -4.29 0.65; H11 3.10 -3.66 1.09; H12 1.40 -5.00 1.43; Ru(s) 1.02 0.34 -1.49; Ru(s) -1.14 -1.37 -0.54; Ru(s) -1.31 1.34 -0.63; Ru(s) 3.37 0.62 -0.10; Ru(s) 1.29 -2.35 -1.46; Ru(s) 3.66 -2.07 -0.13; Ru(s) -0.85 -3.98 -0.75; Ru(s) 1.55 -5.08 -1.37; Ru(s) 3.77 -4.77 -0.08"}}, "run_times": ["a search for a fragment's poses with the learned potential PET-MAD (92 atoms): 593 s on 16 vCPUs (AMD EPYC).", "a search for a step's saddles with the learned potential PET-MAD (92 atoms): 829 s on 16 vCPUs (AMD EPYC).", "rev-vdW-DF2 search for a saddle and its ends in our DFT code, with the learned potential PET-MAD choosing the steps (92 atoms): 647 s on 16 vCPUs (AMD EPYC).", "rev-vdW-DF2 relaxation of a slab in our DFT code (80 atoms): 45 s on 16 vCPUs (AMD EPYC).", "rev-vdW-DF2 single point on a slab in our DFT code, with a search for lower electronic states, 3 runs (80 to 92 atoms): 29 to 1,736 s each on 16 vCPUs (AMD EPYC, Intel Xeon).", "r²SCAN+rVV10 single point on a slab in our DFT code, with a search for lower electronic states, 2 runs (80 to 92 atoms): 156 to 288 s each on 16 vCPUs (AMD EPYC, Intel Xeon).", "optB88-vdW single point on a slab in our DFT code, with a search for lower electronic states, 2 runs (80 to 92 atoms): 54 to 420 s each on 16 vCPUs (AMD EPYC, Intel Xeon).", "RPBE single point on a slab in our DFT code, with a search for lower electronic states, 2 runs (80 to 92 atoms): 37 to 170 s each on 16 vCPUs (AMD EPYC, Intel Xeon).", "searches for saddles and their ends with a learned potential, and not DFT (92 atoms): 24 s on one shared H100.", "rev-vdW-DF2 force constants of an adsorbate by finite differences in our DFT code, 2 runs (92 atoms): 849 to 1,111 s each on 16 vCPUs (AMD EPYC)."]}